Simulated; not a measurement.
{"step": "Mo(OH)Cl4* → MoCl4* + OH*", "face": "Mo(110)", "about": "Part of a network of reactions for the thermal atomic layer deposition of Mo on itself. The slab was cut from the crystal at rev-vdW-DF2's lattice (a = 3.149 Å), and is 6.7 Å thick, with its lowest 50% of atoms held. In rev-vdW-DF2's tests of this slab with Cl, CO and an adatom, a finer k-mesh than the energies' moved an energy of adsorption by up to 0.03 eV (1.5%), a wider cell (where the site was the same) by 0.02 eV (0.8%), and more held layers by 0.02 eV (0.9%), where the percentages are of those energies' mean size. ", "method": "Plane-wave PAW DFT in our DFT code. rev-vdW-DF2 made the structures and vibrations, from starts that learned potentials proposed, and r²SCAN+rVV10, optB88-vdW and RPBE are single points on those structures. optB88-vdW is close kin to rev-vdW-DF2, so their agreement shows little, and RPBE has no dispersion, so it binds large fragments too weakly. A star marks what is adsorbed. Each fragment is alone in its cell on a clean face, where a film that grows is crowded and rough. Energies are electronic, with no zero-point energy unless they say so. The slab is Mo64, with its lowest 32 atoms held, in a cell of 1.12 nm² by 25 Å, with a dipole correction. Its k-mesh is 2×2 shifted for structures and 3×3 for energies, which are extrapolated from a Gaussian smearing of 0.2 eV. Each energy had a search for lower electronic states. rev-vdW-DF2's also tested for a magnet, and the other methods have spin only where it found one. Wavenumbers are with the slab held still, so by the reduced mass the stretch of a bond to one of its atoms is too low, by up to about half where that atom is much the lighter. Reactants and products are each at their lowest found, and apart, from runs that aren't among those timed here. For a metal complex that any cycle doses, a whole silane, H2, O2, O3 and N2O, that is only among the forms in which it lands from the gas. Atoms count as bonded within 1.22 times the sum of their covalent radii plus 0.1 Å, and hollows of different stacking aren't told apart.", "search": "The learned potential PET-MAD began 18 scans and 40 guesses with the bonds half made, and refined the lowest, which it also tried at 24 other places. Another learned potential climbed from 32 copies of the lowest tops. DFT tried 1 of the lowest paths, and a lower one may exist. Moves between sites and conformers are taken to be faster than the step. One calculator jumped between all these structures, which is the likely cause of any warning on its trajectory's energy.", "known_errors": ["Against 15 barriers of small molecules on Ru, Rh, Ir and NiAl, derived from measurements (three are those of functionals that match molecular beams, one of them RPBE), the mean absolute error was 0.41 eV (46% of the mean size) in rev-vdW-DF2, 0.50 (55%) in r²SCAN+rVV10, 0.35 (39%) in optB88-vdW and 0.16 (18%) in RPBE. On average rev-vdW-DF2 put the 7 from the gas 0.56 eV (77%) too low, the 5 splittings on the surface 0.29 eV (31%) too low and the 3 recombinations 0.28 eV (22%) too high. In rev-vdW-DF2, 29 differences between them of over 0.2 eV (0.87 on average) were 58% off, and 86% had the right sign. So rev-vdW-DF2 missed our pass mark (0.2 eV and 25%, with differences under 50% off and 85% right in sign). RPBE met it. Trends between faces are barely tested. No measured case had a halogen, a precursor or a large ligand, or was on Mo or a silicide.", "In all 26 whole reactions that were checked against tabulated enthalpies (of metal halides, carbonyls and RuO₄), all four methods put the way from the gaseous precursor to the film too far uphill, by a mean 1.6 to 1.9 eV a molecule (47% to 57% of the mean size). Their spread doesn't show this error, and how it's shared among the steps is unknown.", "A random 162 steps were searched again on PET-MAD alone, about three times as hard and from another seed. In rev-vdW-DF2 its top was over 0.1 eV lower (about 14% of a typical barrier) in 24, and that much higher in 11. Only 10 of the lower ones were converged saddles that lead to the products, and those were at most 0.5 eV lower.", "As a test of the program alone, VASP made r²SCAN+rVV10 single points on the same structures for 1099 steps of smaller fragments without spin. Its barriers differed from our DFT code's by a mean 0.004 eV (0.6% of their mean size), and by at most 0.03."], "outcome": "The top is a saddle that was converged on DFT's forces, with a negative curvature along its mode. DFT relaxations from its two sides gave the structures before and after it. Those could stop at 0.05 eV/Å, so either may be a shelf and no true minimum.", "top_above_the_reactants_eV": {"rev-vdW-DF2": 0.3, "r²SCAN+rVV10": 0.3, "optB88-vdW": 0.28, "RPBE": 0.3, "range": "0.02 eV, 7% of their mean size (0.02 eV without RPBE)"}, "reaction_energy_eV": {"rev-vdW-DF2": -1.03, "r²SCAN+rVV10": -1.11, "optB88-vdW": -1.04, "RPBE": -0.93, "range": "0.18 eV, 18% of their mean size (0.08 eV without RPBE)", "signs": "agree"}, "rates": {"about": "By transition-state theory, at kT/h over the highest in free energy of the top and the two sides, with no tunnelling, diffusion or count of equivalent paths. Where two fragments meet, a constant is per site, and is to be multiplied by both coverages. The adsorbate's atoms vibrate harmonically on a rigid slab, with imaginary modes and those under 50 cm⁻¹ raised to that, which understates the entropy of what is loosely bound.", "°C": [200, 300, 400], "forward": {"rev-vdW-DF2_zero_point_change_to_the_top_eV": -0.04, "rev-vdW-DF2_prefactor_over_the_top_at_300_°C_per_s": "8.5e+12", "log10_rate_constant_per_s": {"rev-vdW-DF2": [10.2, 10.7, 11.1], "r²SCAN+rVV10": [10.2, 10.7, 11.1], "optB88-vdW": [10.3, 10.8, 11.2], "RPBE": [10.2, 10.7, 11.1], "range": [0.1, 0.1, 0.1], "range_without_RPBE": [0.1, 0.1, 0.1]}}, "backward": {"rev-vdW-DF2_zero_point_change_to_the_top_eV": -0.02, "rev-vdW-DF2_prefactor_over_the_top_at_300_°C_per_s": "6.5e+12", "log10_rate_constant_per_s": {"rev-vdW-DF2": [-1.1, 1.4, 3.1], "r²SCAN+rVV10": [-1.9, 0.7, 2.5], "optB88-vdW": [-1.1, 1.3, 3.1], "RPBE": [0.0, 2.2, 3.8], "range": [1.9, 1.5, 1.3], "range_without_RPBE": [0.8, 0.7, 0.6]}}}, "in_rev-vdW-DF2": {"apart": {"Mo(OH)Cl4*": "Mo to 3 Mo; Cl to 3 Mo; Cl to 2 Mo (×2); O to 2 Mo", "MoCl4*": "Mo to 4 Mo; Cl to 1 Mo (×2); Cl to 3 Mo (×2)", "OH*": "O to 3 Mo"}, "along_the_path": {"before": {"eV_against_the_top_on_the_structures_mesh": -0.28, "parting_Mo1–O6_Å": 2.19, "bonded": "Mo to 3 Mo; Cl to 3 Mo; Cl to 2 Mo (×2); O to 2 Mo"}, "top": {"eV_against_the_top_on_the_structures_mesh": 0.0, "parting_Mo1–O6_Å": 2.57, "bonded": "Mo to 3 Mo; Cl to 3 Mo; Cl to 2 Mo (×2); O to 2 Mo"}, "after": {"eV_against_the_top_on_the_structures_mesh": -0.73, "parting_Mo1–O6_Å": 3.47, "bonded": "Mo to 3 Mo; Cl to 2 Mo (×3); O to 3 Mo"}}, "at_the_top": {"bonds_to_the_slab_Å": {"Mo1–Mo(s)": [2.47, 2.62, 2.91], "Cl2–Mo(s)": [2.51, 2.62, 2.73], "Cl3–Mo(s)": [2.55, 2.57], "Cl4–Mo(s)": [2.51, 2.73], "O6–Mo(s)": [2.1, 2.18]}, "own_bonds_Å": {"Mo1–Cl2": 2.66, "Mo1–Cl3": 2.51, "Mo1–Cl4": 2.44, "Mo1–Cl5": 2.4, "O6–H7": 0.98}, "bader_charge_e": -1.95, "bader_charges_e": {"Mo1": 0.98, "Cl2": -0.58, "Cl3": -0.56, "Cl4": -0.58, "Cl5": -0.59, "O6": -1.22, "H7": 0.6}, "work_function_eV": {"clean": 4.84, "with_it": 5.14}, "d_band_centre_of_the_bonded_atoms_when_clean_eV": -0.21, "largest_move_of_a_slab_atom_Å": 0.18, "wavenumbers_cm-1": "245i 50 66 86 94 104 120 146 150 181 197 213 236 245 259 269 312 382 445 767 3443", "structure_Å": "Mo1 0.00 0.00 2.12; Cl2 -2.31 1.32 2.04; Cl3 2.37 -0.84 2.27; Cl4 -1.35 -2.03 2.27; Cl5 0.33 1.08 4.24; O6 1.44 2.06 1.60; H7 1.62 2.19 2.57; Mo(s) -0.14 -2.06 0.07; Mo(s) -1.08 0.58 -0.02; Mo(s) 1.67 0.45 0.15; Mo(s) -3.85 0.60 0.05; Mo(s) -2.05 3.16 0.04; Mo(s) 2.61 -2.06 0.04; Mo(s) -2.91 -1.98 0.03; Mo(s) 0.65 3.21 0.03"}}, "run_times": ["a search for a fragment's poses with the learned potential PET-MAD (71 atoms): 272 s on 16 vCPUs (AMD EPYC).", "a search for a step's saddles with the learned potential PET-MAD (71 atoms): 1,533 s on 16 vCPUs (AMD EPYC).", "rev-vdW-DF2 search for a saddle and its ends in our DFT code, with the learned potential PET-MAD choosing the steps (71 atoms): 334 s on 16 vCPUs (AMD EPYC).", "rev-vdW-DF2 relaxation of a slab in our DFT code (64 atoms): 29 s on 16 vCPUs (AMD EPYC).", "rev-vdW-DF2 single point on a slab in our DFT code, with a search for lower electronic states, 3 runs (64 to 71 atoms): 20 to 281 s each on 16 vCPUs (AMD EPYC).", "r²SCAN+rVV10 single point on a slab in our DFT code, with a search for lower electronic states, 2 runs (64 to 71 atoms): 130 to 166 s each on 16 vCPUs (AMD EPYC).", "optB88-vdW single point on a slab in our DFT code, with a search for lower electronic states, 2 runs (64 to 71 atoms): 41 to 73 s each on 16 vCPUs (AMD EPYC).", "RPBE single point on a slab in our DFT code, with a search for lower electronic states, 2 runs (64 to 71 atoms): 41 to 45 s each on 16 vCPUs (AMD EPYC).", "searches for saddles and their ends with a learned potential, and not DFT (71 atoms): 29 s on one shared H100.", "rev-vdW-DF2 force constants of an adsorbate by finite differences in our DFT code, 2 runs (71 atoms): 229 to 295 s each on 16 vCPUs (AMD EPYC)."]}